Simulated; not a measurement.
{"formula": "Rb2ThSi3O9", "space_group": "P6_3/m", "property": "dielectric response", "method": {"name": "r²SCAN perturbation theory, at 0 K", "program": "dft", "known_error": "In our tests against measurements, in r²SCAN, electronic permittivities of main-group and closed-shell compounds were typically 4% too high (65 crystals), and static ones under 20 were 4% off (85, mostly measured at room temperature)."}, "notes": ["The indices and the reflectance, at normal incidence, hold well below the gap and above the vibrations, and the polarisability is by Clausius and Mossotti's relation. A single permittivity is a mean over directions, and the single index and the reflectance follow from the mean electronic permittivity. The principal indices are listed lowest first, and the birefringence is their spread.", "Tensors have x along a and y in the plane of a and b, and a Born tensor is that of the atom at its site's listed position, with a row for each direction of the field. An element's sites are numbered in the structure's order.", "The listed frequencies are harmonic, at Γ and transverse, with each degenerate set given once. Stability away from Γ wasn't calculated.", "The values leave out spin–orbit coupling.", "The remaining notes are on the crystal's structure and ground state.", "The gap in r²SCAN is typically 20 to 30% too narrow, by our tests."], "structure": {"cell": {"a": 7.312, "c": 10.644}, "sites": [["Rb", "4f", "1/3", "2/3", 0.0566], ["Th", "2b", 0, 0, 0], ["Si", "6h", 0.4013, 0.1316, 0.25], ["O", "6h", 0.4913, 0.3882, 0.25], ["O", "12i", 0.0288, 0.7548, 0.6224]], "relaxed_in": "r²SCAN", "starting_structure": "a measured one from the Crystallography Open Database"}, "values": {"static_permittivity": 8.06, "electronic_permittivity": 2.63, "ionic_permittivity": 5.43, "refractive_index": 1.62, "principal_refractive_indices": [1.611, 1.611, 1.642], "birefringence": 0.03, "reflectance_below_the_gap": 0.056, "electronic_polarisability_Å3_per_formula_unit": 20.7, "static_permittivity_tensor": [[7.95, 0, 0], [0, 7.95, 0], [0, 0, 8.28]], "electronic_permittivity_tensor": [[2.6, 0, 0], [0, 2.6, 0], [0, 0, 2.7]], "born_charges_e": [{"site": "Rb", "mean": 1.24, "tensor": [[1.31, -0.01, 0], [0.01, 1.31, 0], [0, 0, 1.11]]}, {"site": "Th", "mean": 4.95, "tensor": [[4.77, -0.34, 0], [0.34, 4.77, 0], [0, 0, 5.32]]}, {"site": "Si", "mean": 3.29, "tensor": [[3.29, 0.74, 0], [0.31, 3.12, 0], [0, 0, 3.45]]}, {"site": "O1", "mean": -1.83, "tensor": [[-1.44, -0.56, 0], [-0.33, -2.8, 0], [0, 0, -1.23]]}, {"site": "O2", "mean": -1.97, "tensor": [[-1.84, 0.55, -0.8], [0.53, -1.71, 0.55], [-0.82, 0.65, -2.37]]}], "infrared_active_frequencies_cm-1": [59, 79, 115, 171, 175, 267, 305, 341, 430, 532, 725, 917, 966, 1013], "permittivity_that_each_adds": [0.63, 1.55, 0.0, 0.81, 0.79, 0.14, 0.18, 0.38, 0.21, 0.01, 0.18, 0.19, 0.25, 0.11], "other_optical_frequencies_cm-1": [53, 54, 65, 68, 68, 76, 85, 101, 110, 111, 111, 133, 150, 156, 179, 184, 201, 268, 307, 330, 334, 341, 351, 351, 427, 449, 472, 484, 487, 554, 556, 563, 613, 614, 727, 914, 950, 950, 967, 975, 997, 1012, 1028, 1121], "highest_polar_longitudinal_frequency_cm-1": 1100}, "ground_state": {"method": "r²SCAN", "program": "dft", "energy_above_hull_meV_per_atom": 0, "magnetic_order": "none"}, "notes_on_the_results": {"notes": ["Of the 5.43 that the ions add to the mean permittivity, 1.55 comes from the vibration at 79 cm⁻¹ (kinetic energy 73% Rb, 11% O and 11% Th), 0.81 from that at 171 cm⁻¹ (44% Th, 36% O and 19% Si) and 0.79 from that at 175 cm⁻¹ (47% O, 40% Th and 12% Si). The lowest vibration that adds 0.1 or more is at 59 cm⁻¹ (71% Rb and 18% Th), and adds 0.63. The polar vibrations' mean frequency, weighted by what each adds and taken over inverse squares, is 105 cm⁻¹.", "The lowest optical vibration's kinetic energy is 75% Rb, 12% Th and 12% O, and the highest one's 59% O and 41% Si.", "The structure's symmetry forbids piezoelectricity."]}, "run_times": {"this_property": ["r²SCAN DFPT Γ-point phonons, permittivity and Born charges with their ground state (30 atoms, 48 k-points, further k-points of its own for the field's response): 85 s on 16 vCPUs (AMD EPYC)."]}}